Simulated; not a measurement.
{"formula": "K2Ce2VS6", "space_group": "C2/m", "property": "magnetic ground state among collinear orders", "method": {"name": "r²SCAN+rVV10", "program": "dft", "known_error": "On compounds of Ce, Yb and the actinides in our tests, it told rightly whether a magnet has a net moment or is an antiferromagnet in 29 of 41, and gave moments to 30 of 43 that have no magnetic order. Its competing phases and elements may have used any of our builds. Put on one zero, their energies agreed within 0.13 meV per atom in nine of ten, but about one magnetic run in fifty ended in another state."}, "notes": ["The moments are spins alone, and a site's is that within a sphere whose radius is about 0.4 of its atom's shortest bond.", "A label such as S1 counts that element's sites, in the structure's order.", "r²SCAN leaves the 4f electron of trivalent Ce at the Fermi level, which can make an insulator a metal. A partly filled 4f shell has several states in r²SCAN, and a calculation can end in one that is up to 0.1 eV per atom above the lowest.", "Beside the open 4f shell of trivalent Ce, Eu or Yb, the gap in r²SCAN+rVV10 usually opens at the 4f levels, and was 4 to 8 times too narrow in our tests on five oxides.", "The moment on Ce is the spin alone, without the orbital moment, which opposes the spin and is usually larger."], "caution": "Some of these results are doubtful; see the notes after them.", "values": {"magnetic_order": "ferromagnetic", "kind_of_order_is_decided_in_this_method": false, "net_moment_μB_per_formula_unit": 3.0, "magnetisation_T": 0.12, "site_moments_μB": {"Ce": 0.36, "V": 2.07, "S1": -0.03, "S2": -0.03}, "list_of_orders": [{"order": "parallel spins", "energy_meV_per_magnetic_atom": 0}, {"order": "spins opposed in none of the V–V pairs at 6.71 Å and all of the Ce–V pairs at 7.75 Å", "energy_meV_per_magnetic_atom": 0.1}, {"order": "spins opposed in 1/4 of the V–V pairs at 6.71 Å and 3/4 of the Ce–V pairs at 7.75 Å", "energy_meV_per_magnetic_atom": 14.4}, {"order": "spins opposed in all of the V–V pairs at 6.71 Å and all of the Ce–V pairs at 7.75 Å (0.2 μB on Ce)", "energy_meV_per_magnetic_atom": 32}]}, "structure": {"cell": {"a": 6.79, "b": 11.581, "c": 7.767, "beta": 107.14}, "sites": [["K", "4g", 0, 0.1703, 0], ["Ce", "4h", 0, 0.3336, 0.5], ["V", "2c", 0, 0, 0.5], ["S", "4i", 0.2413, 0, 0.3059], ["S", "8j", 0.2229, 0.1563, 0.696]], "relaxed_in": "r²SCAN+rVV10", "starting_structure": "a calculated one from the Alexandria database"}, "ground_state": {"method": "r²SCAN+rVV10", "program": "dft", "energy_above_hull_meV_per_atom": 95}, "notes_on_the_results": {"notes": ["By their coarse meshes of k-points, the list's energies can be several meV off.", "The magnetic order is undecided, since the lowest states are too close to rank with confidence. One of them has opposed spins and no net moment, and the values are for another.", "This is the lowest state found from 12 collinear starts. The list's distances and energies, per V, are from rougher runs with fewer k-points, on the structure relaxed from parallel spins. With the full k-points, and relaxed only where that promised a gain, the best other state lies 0.1 meV per V higher. The list leaves out further states, from +27 up."]}}